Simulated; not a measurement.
{"formula": "Co3In4", "space_group": "R-3m", "property": "electric field gradients and quadrupole couplings", "method": {"name": "r²SCAN", "program": "dft", "known_error": "In our tests on 74 crystals, none a known magnet or with a U, 83 quadrupole couplings lay typically 10% from the measured ones, but small ones can be far off, and in four salts with nearly degenerate d orbitals Fe's Mössbauer splittings were mostly 1.6 to 3 times too large."}, "notes": ["The gradients are for atoms at rest. Vzz is the tensor's principal value of largest size. A coupling is the size of eQVzz/h, for the isotope's tabulated quadrupole moment Q (Stone, IAEA, INDC(NDS)-0833, 2021). A site's number counts its element's sites in the structure's order.", "Spin–orbit coupling is left out, which can move the gradients at and beside In. In our tests it moved some heavy elements' by next to nothing, and Bi's in Bi₂Se₃ by over half.", "The gradients are those of the magnetic state, whose order, uneven filling of the orbitals or slight distortion can give a site a gradient or an asymmetry that the structure's symmetry forbids. Where it makes a site's atoms differ, the largest is given. An NQR line leaves out the hyperfine field of that order, which would split it.", "The remaining notes are on the crystal's structure and ground state.", "r²SCAN puts the magnetic metals Cr, Fe and Co too low in energy beside many of their compounds, so one that has been made can seem unstable, most of all where that element is among its competing phases.", "r²SCAN can give a metal moments that are too large, or that the real one lacks, and can choose the wrong order."], "caution": "Some of these results are doubtful; see the notes after them.", "values": {"sites": {"Co1": {"Vzz_1e21_V_per_m2": -2.77, "asymmetry": 0.7, "isotope": "59Co", "quadrupole_coupling_size_MHz": 28.2, "highest_NQR_line_MHz": 5.72}, "Co2": {"Vzz_1e21_V_per_m2": -0.62, "asymmetry": 0.93, "isotope": "59Co", "quadrupole_coupling_size_MHz": 6.33, "highest_NQR_line_MHz": 1.23}, "In1": {"Vzz_1e21_V_per_m2": -8.35, "asymmetry": 0.1, "Vzz_axis": "along c (towards a neighbouring Co)", "isotope": "115In", "quadrupole_coupling_size_MHz": 156, "highest_NQR_line_MHz": 26.0}, "In2": {"Vzz_1e21_V_per_m2": 7.81, "asymmetry": 0.15, "Vzz_axis": "along c (towards a neighbouring Co)", "isotope": "115In", "quadrupole_coupling_size_MHz": 146, "highest_NQR_line_MHz": 24.2}}}, "structure": {"cell": {"a": 4.408, "c": 21.361}, "sites": [["Co", "3a", 0, 0, 0], ["Co", "6c", 0, 0, 0.2528], ["In", "6c", 0, 0, 0.1274], ["In", "6c", 0, 0, 0.3774]], "relaxed_in": "r²SCAN", "starting_structure": "a guess, made by putting other elements into a known structure and scaling its cell"}, "ground_state": {"method": "r²SCAN", "program": "dft", "energy_above_hull_meV_per_atom": 146, "magnetic_order": "antiferromagnetic"}, "notes_on_the_results": {"notes": ["By Löwdin's projections, In1's p orbital along the axis of Vzz holds 0.83 electrons, and the two across it 0.71 each on average; In2's p orbital along the axis of Vzz holds 0.71 electrons, and the two across it 0.82 each on average. These counts move charge from anions to cations, so they compare only between sites with like neighbours, and to about 0.03 electron. In our tests an imbalance of under 0.2 electron followed the gradient poorly.", "At Co1 and Co2, a coarser mesh of k-points may change the gradient by up to a quarter, or by 0.04 × 10²¹ V/m² where it is small.", "Where the asymmetry is near 1, Vzz's sign and axis say little.", "The remaining notes are on the crystal's structure and ground state.", "In its magnetic order, a distortion strains the crystal by up to 0.6% and shifts atoms by up to 0.02 Å, which is averaged out in the structure that is given."]}, "run_times": {"this_property": ["r²SCAN single point with electric field gradients, 2 runs (14 atoms, spin-polarised): 80 s (384 k-points) and 1.9 min (840 k-points) on 16 vCPUs (AMD EPYC).", "r²SCAN single point (14 atoms, 432 k-points, spin-polarised): 92 s on 16 vCPUs (AMD EPYC).", "Together these used 77 vCPU-minutes."]}}